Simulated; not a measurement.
{"formula": "Y2ZnS", "space_group": "Cmcm", "property": "electric field gradients and quadrupole couplings", "method": {"name": "r²SCAN", "program": "dft", "known_error": "In our tests on 74 crystals, 83 quadrupole couplings of various elements lay typically 10% from the measured ones, and within 25% four times in five, though small ones can be far off."}, "notes": ["The gradients are for atoms at rest. Vzz is the tensor's principal value of largest size. A coupling is the size of eQVzz/h, for the isotope's tabulated quadrupole moment Q (Stone, IAEA, INDC(NDS)-0833, 2021). A site's number counts its element's sites in the structure's order."], "caution": "Some of these results are doubtful; see the notes after them.", "structure": {"cell": {"a": 3.941, "b": 22.415, "c": 4.05}, "sites": [["Y", "4c", 0, 0.0722, 0.25], ["Y", "4c", 0, 0.3154, 0.25], ["Zn", "4c", 0, 0.4624, 0.25], ["S", "4c", 0, 0.1936, 0.25]], "relaxed_in": "r²SCAN", "starting_structure": "a calculated one from the Alexandria database"}, "values": {"sites": {"Y1": {"Vzz_1e21_V_per_m2": 0.32, "asymmetry": 0.97}, "Y2": {"Vzz_1e21_V_per_m2": -5.17, "asymmetry": 0.14}, "Zn": {"Vzz_1e21_V_per_m2": -4.14, "asymmetry": 0.7, "Vzz_axis": "along b", "isotope": "67Zn", "quadrupole_coupling_size_MHz": 12.2, "highest_NQR_line_MHz": 3.39}, "S": {"Vzz_1e21_V_per_m2": -2.38, "asymmetry": 0.34, "isotope": "33S", "quadrupole_coupling_size_MHz": 4.0, "highest_NQR_line_MHz": 2.04}}}, "ground_state": {"method": "r²SCAN", "program": "dft", "energy_above_hull_meV_per_atom": 0, "magnetic_order": "none"}, "notes_on_the_results": {"notes": ["At Y1, Y2 and S, a coarser mesh of k-points may change the gradient by up to a quarter, or by 0.04 × 10²¹ V/m² where it is small.", "Where the asymmetry is near 1, Vzz's sign and axis say little."]}, "run_times": {"this_property": ["r²SCAN single point with electric field gradients, 2 runs (8 atoms): 9 s (1,404 k-points) and 18 s (2,520 k-points) on 16 vCPUs (AMD EPYC)."]}}